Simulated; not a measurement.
{"formula": "LuCu2ScO2Se2", "space_group": "P4mm", "property": "band gap", "method": {"name": "HSE06, without phonons or spin–orbit coupling, but for the values that name the coupling", "program": "dft", "known_error": "In our tests on 80 compounds of Cu or Ag, HSE06 missed the measured gap by 0.35 eV on average, and was usually too narrow."}, "structure": {"cell": {"a": 3.741, "c": 8.732}, "sites": [["Lu", "1a", 0, 0, 0], ["Cu", "2c", 0.5, 0, 0.3781], ["Sc", "1b", 0.5, 0.5, 0.7607], ["O", "2c", 0.5, 0, 0.8695], ["Se", "1a", 0, 0, 0.565], ["Se", "1b", 0.5, 0.5, 0.1842]], "relaxed_in": "r²SCAN", "starting_structure": "a calculated one from the Open Quantum Materials Database"}, "values": {"band_gap_eV": 2.29, "gap_type": "indirect, but nearly direct", "valence_top_at": "Γ", "conduction_bottom_at": "M", "least_direct_gap_eV": 2.31, "least_direct_gap_at": "Γ", "band_gap_with_spin_orbit_eV": 2.21}, "ground_state": {"method": "r²SCAN", "program": "dft", "energy_above_hull_meV_per_atom": 54, "band_gap_eV": 1.49, "magnetic_order": "none"}, "notes_on_the_results": {"notes": ["The gap with spin–orbit coupling is HSE06's, less the 0.08 eV that the coupling takes from the gap in r²SCAN on this structure."]}, "run_times": {"this_property": ["HSE06 single point with band energies (8 atoms, 147 k-points, bands at 7 k-points): 25 s on 16 vCPUs (Intel Xeon).", "r²SCAN+SOC single point with band energies (8 atoms, 72 k-points, with a search for the band edges over many further k-points): 31 s on 16 vCPUs (Intel Xeon).", "Together these used 15 vCPU-minutes.", "Of these, the runs added for a study of the band edges with spin–orbit coupling (methods run: r²SCAN+SOC) used 8.3 vCPU-minutes.", "A calculation may also rest on runs that weren't added for it."]}}